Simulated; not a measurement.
{"material": "amorphous SiO₂/largely crystalline HfO₂ with an oxide layer of 50% Hg and 50% Yb", "family": "dipole layers between amorphous silica and largely crystalline hafnia", "design": {"dopant": "Yb", "codopant": "Hg", "share": 50}, "added_cations_1e14_per_cm2": {"Hg": 3.63, "Yb": 3.63}, "method": "Learned potentials made this structure. NEP89 quenched the two films, and PET-MAD relaxed them, and then, with every mass set to 25 u, melted the middle of the stack at 5000 K, held it at 3200 K for 4.5 ps, cooled it to 1400 K in 9 ps and then to 100 K, and relaxed it. r²SCAN in VASP at 420 eV (PAW, Γ point, dipole correction) then relaxed it for up to 12 steps, towards 0.12 eV/Å. Atoms tagged 0 stayed where the potentials put them, and those tagged 2 moved as one body. A threshold shift is the vacuum step of a blank, which is the same stack with a layer of HfO₂, less this stack's. The learned potential is poor for open 4f shells, so it melted Lu in place of Yb, and only the DFT relaxation tells the two apart. There Yb is trivalent, with its 4f electrons held in the core, so their levels are left out of the gap. Our DFT code has no PAW file of Eu, Gd or Yb with 4f in the core, so VASP calculated these cells. The undoped ones are our DFT code's.", "check_against_measurements": "This method missed its check: for six elements, differences between mean shifts were 0.32 V off, where 0.25 was allowed and predicting no change gives 0.44. That supports a large change's direction, and not its size. The other quantities are unchecked. No measured shift was compared for Hg. No measured shift was compared for Yb.", "limits": "There is no silicon channel, gate metal or fixed charge, and the layer was put at the interface by hand. The potentials have no explicit long-range electrostatics. PET-MAD's energies favour large dipoles more than r²SCAN's do, so it probably exaggerates differences between layers. The slab's free faces can set its gap. The melt's height is fixed by an assumed volume for each oxide, which the added thickness mostly repeats.", "note": "This is one small glass. Its step scatters from glass to glass by 0.6 to 1.2 V, depending on the layer, so only the mean of many is a prediction. A state's shares are of its weight inside VASP's PAW spheres, and another division would give other shares.", "zero_of_the_shifts": "The blank only adds HfO₂ to HfO₂, which should shift nothing, yet its vacuum step lies 0.26 ± 0.05 V from that of the stack with no layer, for an unknown cause. So the zero of these shifts is unsure by about that much, and those from the blank were mostly more negative than the measured ones.", "r2SCAN": {"vacuum_step_hafnia_less_silica_eV": -0.247, "slab_gap_eV": 2.091, "highest_filled_state_shares": {"Si": 0.0, "O": 0.94, "Hf": 0.06, "Hg": 0.0, "Yb": 0.0}, "lowest_empty_state_shares": {"Si": 0.02, "O": 0.43, "Hf": 0.03, "Hg": 0.49, "Yb": 0.02}, "threshold_shift_V": -0.994, "largest_force_left_eV_per_angstrom": 0.06, "dopants": {"Hg": {"effective_coordination_number": 2.95, "oxygen_bond_angstrom": 2.174, "share_of_its_oxygens_on_Si": 0.5, "share_of_its_oxygens_on_Hf": 0.6}, "Yb": {"effective_coordination_number": 5.96, "oxygen_bond_angstrom": 2.215, "share_of_its_oxygens_on_Si": 0.24, "share_of_its_oxygens_on_Hf": 0.86}}, "Si_O_Si_bridges": 43, "oxygens_on_one_Si": 10, "O_O_bonds": 0}, "structure_from_the_learned_potentials": {"cell_angstrom": [10.5, 10.5, 29.0], "elements": "Si Si O O O O Si Si O Si Si Si O O Si O O O O O Si Si Si O Si Si O O Si Si O Si O O O O O Si Si O O O O O O O O O O O Si O Si O O O Si O O O Si O O O O O O O O Si Si O O O O O Hf Hf Hf O O O Hf O O O O O Hf O Hf O Hf O O O O Hf O O Hf O Hf Hf Hf O O Hf Hf O Hf O O O O O Hf O O O O O Hf Hf Hf O Hf O Hf O O O O O O Hf O O O O O Hf O Hf Hg Hg O O O O O Yb Yb O O O O Yb O Yb Hg Hg", "tags": "111011101000100000101010100111110001000011100110010010100101111001100101112111111212122221212121122212221112112222121112212121122211112222221121111111111111111111", "positions_angstrom": [[1.76, 1.535, 11.363], [7.979, 1.177, 9.246], [1.87, 5.659, 9.614], [2.651, 1.291, 7.274], [0.356, 1.582, 12.187], [3.896, 9.547, 14.008], [3.949, 10.189, 12.484], [8.625, 1.405, 6.165], [6.137, 6.728, 15.279], [2.862, 2.906, 7.205], [1.826, 6.92, 8.558], [10.411, 3.842, 6.115], [5.175, 6.929, 11.123], [6.499, 3.457, 7.438], [7.624, 4.631, 7.482], [4.256, 3.054, 6.284], [7.015, 5.874, 6.658], [8.949, 10.359, 5.742], [5.526, 10.468, 12.147], [7.37, 8.236, 5.617], [9.318, 1.882, 11.726], [3.783, 0.12, 7.312], [2.633, 4.275, 10.026], [3.461, 9.398, 6.281], [6.793, 6.763, 11.239], [7.291, 8.768, 8.823], [8.755, 1.414, 7.808], [7.515, 4.691, 14.247], [8.232, 4.071, 15.605], [7.791, 3.971, 10.341], [8.39, 1.524, 12.995], [4.243, 5.963, 12.033], [2.096, 7.242, 5.412], [6.136, 8.044, 7.933], [7.091, 1.838, 5.679], [3.078, 6.756, 12.804], [9.135, 4.276, 7.028], [0.604, 6.722, 5.899], [6.324, 7.329, 6.469], [3.176, 3.6, 8.663], [2.992, 1.081, 12.369], [9.081, 3.438, 11.197], [7.165, 2.518, 9.817], [7.843, 4.937, 9.046], [9.776, 2.42, 5.533], [7.448, 7.84, 10.199], [1.693, 8.333, 9.38], [1.421, 3.504, 6.698], [3.222, 7.095, 7.734], [7.156, 7.061, 12.833], [3.409, 7.758, 6.256], [8.639, 8.682, 7.864], [6.544, 5.968, 13.95], [4.869, 7.239, 5.748], [3.322, 9.238, 11.308], [10.0, 7.893, 5.634], [8.78, 8.806, 6.215], [1.717, 0.429, 10.166], [7.026, 10.352, 9.071], [7.079, 5.128, 11.258], [2.202, 6.618, 14.184], [5.195, 5.332, 13.224], [1.868, 3.057, 10.788], [5.224, 0.85, 7.088], [3.758, 9.966, 8.773], [9.678, 3.407, 15.209], [3.758, 4.723, 11.115], [0.204, 5.249, 5.278], [0.657, 6.54, 7.516], [2.62, 9.588, 9.888], [5.748, 2.313, 6.566], [9.06, 0.908, 10.427], [6.229, 2.535, 20.053], [8.86, 2.739, 19.617], [7.9, 2.61, 23.716], [6.264, 7.933, 17.911], [7.468, 6.245, 18.146], [4.967, 4.435, 19.633], [4.944, 7.995, 19.547], [8.408, 5.281, 16.65], [6.394, 4.403, 18.214], [2.65, 6.114, 23.71], [10.1, 7.832, 19.524], [10.342, 2.613, 23.659], [7.378, 2.859, 16.229], [7.902, 6.108, 23.711], [2.643, 9.614, 23.714], [10.295, 7.865, 21.702], [9.046, 7.862, 23.289], [3.661, 8.224, 17.733], [6.459, 9.61, 22.189], [0.963, 2.655, 20.105], [9.047, 0.859, 23.291], [0.915, 6.054, 19.986], [7.573, 4.356, 21.899], [6.124, 9.592, 20.099], [8.911, 5.992, 19.51], [3.794, 0.861, 23.289], [5.046, 0.86, 21.704], [7.575, 0.857, 21.903], [0.865, 4.209, 15.968], [5.046, 7.859, 21.702], [3.794, 7.863, 23.286], [3.796, 4.362, 23.291], [9.952, 0.891, 19.621], [6.532, 9.618, 15.839], [0.253, 3.696, 17.831], [1.21, 6.115, 22.183], [7.835, 9.66, 17.476], [6.23, 6.255, 20.031], [6.46, 6.109, 22.188], [7.574, 7.861, 21.901], [5.046, 4.36, 21.706], [10.297, 0.861, 21.703], [0.905, 9.614, 20.063], [10.342, 6.114, 23.656], [2.5, 6.418, 17.579], [3.842, 2.786, 19.525], [3.633, 9.622, 19.842], [2.324, 7.865, 21.895], [2.325, 0.864, 21.897], [3.501, 0.778, 17.901], [6.459, 2.607, 22.189], [7.341, 2.468, 18.246], [1.207, 9.614, 22.184], [1.895, 4.96, 14.245], [4.884, 0.813, 19.553], [10.338, 9.614, 23.658], [1.21, 2.613, 22.186], [2.648, 2.614, 23.715], [0.734, 6.088, 16.574], [1.078, 7.969, 18.123], [2.735, 4.466, 17.159], [4.816, 2.204, 14.699], [5.084, 9.61, 23.656], [9.047, 4.358, 23.286], [5.09, 2.61, 23.663], [5.092, 6.114, 23.662], [7.895, 9.61, 23.722], [2.324, 4.363, 21.899], [3.805, 6.059, 19.181], [10.217, 4.353, 19.63], [10.296, 4.359, 21.701], [2.186, 9.726, 18.382], [6.589, 2.146, 13.718], [6.641, 9.776, 13.779], [1.45, 9.829, 16.27], [0.843, 0.854, 18.19], [8.88, 7.806, 17.709], [8.936, 9.62, 19.438], [9.188, 9.741, 15.95], [2.216, 2.594, 18.22], [4.875, 8.25, 15.921], [0.878, 7.476, 14.18], [3.118, 6.898, 15.553], [1.66, 2.288, 15.918], [6.319, 0.743, 18.106], [10.405, 0.988, 16.214], [8.827, 1.051, 17.744], [0.099, 8.13, 16.035], [3.257, 0.634, 15.487], [3.531, 3.689, 14.347]]}, "structure_after_r2SCAN": {"cell_angstrom": [10.5, 10.5, 29.0], "elements": "Si Si O O O O Si Si O Si Si Si O O Si O O O O O Si Si Si O Si Si O O Si Si O Si O O O O O Si Si O O O O O O O O O O O Si O Si O O O Si O O O Si O O O O O O O O Si Si O O O O O Hf Hf Hf O O O Hf O O O O O Hf O Hf O Hf O O O O Hf O O Hf O Hf Hf Hf O O Hf Hf O Hf O O O O O Hf O O O O O Hf Hf Hf O Hf O Hf O O O O O O Hf O O O O O Hf O Hf Hg Hg O O O O O Yb Yb O O O O Yb O Yb Hg Hg", "tags": "111011101000100000101010100111110001000011100110010010100101111001100101112111111212122221212121122212221112112222121112212121122211112222221121111111111111111111", "positions_angstrom": [[1.672, 1.545, 11.304], [7.957, 1.19, 9.245], [1.85, 5.659, 9.597], [2.651, 1.291, 7.274], [0.292, 1.602, 12.182], [3.908, 9.634, 13.847], [3.951, 10.284, 12.354], [8.625, 1.405, 6.165], [6.081, 6.913, 15.258], [2.862, 2.906, 7.205], [1.826, 6.92, 8.558], [10.411, 3.842, 6.115], [5.104, 6.931, 10.922], [6.499, 3.457, 7.438], [7.624, 4.631, 7.482], [4.256, 3.054, 6.284], [7.015, 5.874, 6.658], [8.949, 10.359, 5.742], [5.483, 10.66, 11.953], [7.37, 8.236, 5.617], [9.251, 1.913, 11.733], [3.783, 0.12, 7.312], [2.589, 4.267, 10.014], [3.461, 9.398, 6.281], [6.711, 6.795, 11.159], [7.291, 8.768, 8.823], [8.755, 1.414, 7.808], [7.419, 4.946, 14.001], [8.032, 4.261, 15.35], [7.744, 3.993, 10.35], [8.257, 1.572, 12.961], [4.128, 6.072, 11.898], [2.096, 7.242, 5.412], [6.136, 8.044, 7.933], [7.091, 1.838, 5.679], [2.915, 6.918, 12.503], [9.135, 4.276, 7.028], [0.604, 6.722, 5.899], [6.324, 7.329, 6.469], [3.176, 3.6, 8.663], [2.933, 1.131, 12.262], [9.032, 3.471, 11.205], [7.138, 2.534, 9.804], [7.843, 4.937, 9.046], [9.776, 2.42, 5.533], [7.46, 7.847, 10.172], [1.662, 8.348, 9.336], [1.421, 3.504, 6.698], [3.222, 7.095, 7.734], [6.993, 7.246, 12.729], [3.409, 7.758, 6.256], [8.639, 8.682, 7.864], [6.396, 6.186, 13.878], [4.869, 7.239, 5.748], [3.307, 9.284, 11.239], [10.0, 7.893, 5.634], [8.78, 8.806, 6.215], [1.634, 0.434, 10.107], [7.026, 10.352, 9.071], [7.003, 5.165, 11.229], [1.997, 6.891, 13.87], [5.027, 5.594, 13.185], [1.761, 3.069, 10.724], [5.224, 0.85, 7.088], [3.758, 9.966, 8.773], [9.446, 3.549, 14.943], [3.7, 4.713, 11.114], [0.204, 5.249, 5.278], [0.657, 6.54, 7.516], [2.573, 9.61, 9.848], [5.748, 2.313, 6.566], [9.033, 0.94, 10.428], [5.921, 2.91, 19.647], [8.552, 3.115, 19.223], [7.579, 2.987, 23.288], [5.956, 8.297, 17.574], [7.146, 6.584, 17.716], [4.658, 4.803, 19.224], [4.635, 8.362, 19.169], [8.26, 5.398, 16.464], [6.07, 4.75, 17.796], [2.329, 6.491, 23.281], [9.765, 8.188, 19.098], [10.02, 2.989, 23.23], [7.048, 3.106, 15.862], [7.581, 6.485, 23.282], [2.322, 9.99, 23.285], [9.974, 8.242, 21.274], [8.725, 8.238, 22.86], [3.329, 8.569, 17.381], [6.138, 9.986, 21.76], [0.632, 3.002, 19.699], [8.726, 1.236, 22.862], [0.622, 6.423, 19.504], [7.251, 4.733, 21.471], [5.814, 9.961, 19.691], [8.594, 6.372, 19.098], [3.472, 1.238, 22.86], [4.724, 1.236, 21.276], [7.254, 1.234, 21.474], [0.575, 4.574, 15.658], [4.725, 8.236, 21.273], [3.472, 8.239, 22.857], [3.475, 4.738, 22.862], [9.671, 1.277, 19.208], [6.275, 9.902, 15.525], [-0.016, 4.035, 17.482], [0.889, 6.491, 21.754], [7.556, 10.026, 17.127], [5.933, 6.602, 19.607], [6.139, 6.485, 21.759], [7.252, 8.238, 21.472], [4.724, 4.737, 21.277], [9.976, 1.238, 21.274], [0.603, 9.997, 19.657], [10.021, 6.49, 23.227], [2.153, 6.786, 17.287], [3.549, 3.164, 19.137], [3.326, 9.983, 19.466], [2.002, 8.242, 21.466], [2.004, 1.241, 21.469], [3.198, 1.134, 17.564], [6.138, 2.984, 21.76], [7.028, 2.822, 17.893], [0.886, 9.991, 21.755], [1.612, 5.251, 13.93], [4.578, 1.17, 19.159], [10.016, 9.991, 23.23], [0.889, 2.99, 21.757], [2.327, 2.99, 23.286], [0.442, 6.472, 16.164], [0.741, 8.375, 17.705], [2.388, 4.844, 16.828], [4.514, 2.407, 14.478], [4.763, 9.986, 23.228], [8.726, 4.735, 22.858], [4.769, 2.986, 23.234], [4.771, 6.49, 23.233], [7.574, 9.987, 23.293], [2.003, 4.74, 21.471], [3.502, 6.426, 18.816], [9.87, 4.727, 19.224], [9.975, 4.736, 21.272], [1.89, 10.088, 18.017], [6.355, 2.249, 13.583], [6.798, 9.874, 13.485], [1.201, 10.196, 15.85], [0.539, 1.2, 17.772], [8.556, 8.142, 17.27], [8.656, 9.972, 19.017], [8.914, 10.114, 15.555], [1.916, 2.939, 17.854], [4.664, 8.49, 15.651], [0.717, 7.821, 13.787], [2.903, 7.161, 15.236], [1.41, 2.669, 15.566], [6.028, 1.096, 17.734], [10.099, 1.393, 15.801], [8.528, 1.417, 17.367], [-0.15, 8.508, 15.609], [2.975, 0.872, 15.141], [3.213, 3.906, 14.112]]}, "run_times": ["melt and quench of 2 cells with the learned potential PET-MAD, 64 runs (162 atoms): 2,066 to 5,110 s each on 4 vCPUs (AMD EPYC, Intel Xeon).", "r²SCAN relaxation in VASP, 114 runs (162 atoms): 1,235 to 19,064 s each on 16 vCPUs (AMD EPYC, Intel Xeon).", "HSE06 single point in VASP, 3 runs (162 atoms): 1,603 to 1,974 s each on 16 vCPUs (AMD EPYC)."]}